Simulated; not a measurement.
{"formula": "HgP2H4", "space_group": "Cc", "property": "effective masses", "method": {"name": "r²SCAN without spin–orbit coupling or phonons, as the bare bands' conductivity masses, averaged over each edge's carriers at 300 K", "program": "The DFT code and BoltzTraP2 26.3.1", "known_error": "We have no test on crystals of molecules, whose masses depend strongly on the functional, and whose real carriers often hop as small polarons."}, "notes": ["A carrier's mass is the harmonic mean over directions.", "The distance to the next band is the least at one k-point, among the states within 0.1 eV of the edge.", "Spin–orbit coupling on its heavy atoms can change the masses markedly.", "Coordinates of k are in the reciprocal axes of the conventional cell.", "The remaining notes are on the crystal's structure and ground state.", "In a crystal of molecules, the gap in r²SCAN was typically 35 to 45% narrower than by G₀W₀ in our tests."], "caution": "The crystal's structure or ground state is in some doubt; see the notes after the results.", "values": {"electron_mass_mₑ": 0.63, "electron_masses_by_direction_mₑ": {"at 6° from the normal to the bc plane": 0.32, "along b": 0.92, "at 6° from c": 1.8}, "electron_density_of_states_mass_mₑ": 1.6, "effective_density_of_conduction_states_at_300_K_per_cm3": 5.1e+19, "conduction_bottom_at": "zone-boundary point k = (0.5, 0.5, 0)", "distance_to_the_next_conduction_band_eV": 0.23, "hole_mass_mₑ": 0.9, "hole_masses_by_direction_mₑ": {"at 4° from a": 0.32, "at 4° from the normal to the ab plane": 5.5, "along b": 23}, "hole_density_of_states_mass_mₑ": 3.4, "effective_density_of_valence_states_at_300_K_per_cm3": 1.6e+20, "valence_top_at": "near k = (0.5, 0, −0.58)", "distance_to_the_next_valence_band_eV": 0.05}, "structure": {"cell": {"a": 5.644, "b": 14.16, "c": 6.767, "beta": 106.78}, "sites": [["Hg", "4a", 0, 0.0498, 0], ["P", "4a", 0.0027, 0.3228, -0.007], ["P", "4a", 0.1021, 0.1893, 0.4737], ["H", "4a", -0.0372, 0.3532, 0.786], ["H", "4a", 0.0224, 0.4168, 0.0704], ["H", "4a", 0.1039, 0.2898, 0.4856], ["H", "4a", 0.148, 0.1791, 0.6905]], "relaxed_in": "r²SCAN", "starting_structure": "a calculated one from the Alexandria database"}, "ground_state": {"method": "r²SCAN", "program": "dft", "energy_above_hull_meV_per_atom": 46, "magnetic_order": "none"}, "notes_on_the_results": {"notes": ["The remaining notes are on the crystal's structure and ground state.", "The crystal's relaxation moved far from the starting structure.", "Started from a learned potential's guess instead, DFT relaxes the crystal into another form, with space group Cc and 17.55 Å³ per atom, which is 4 meV per atom lower."]}, "run_times": {"this_property": ["r²SCAN single point with band energies, 5 runs (14 atoms, 36 k-points): from 10 s (bands at 77 k-points) to 31 s (bands at 279 k-points) on 16 vCPUs, summing to 96 s.", "r²SCAN single point with band energies (14 atoms, 36 k-points, bands at 2 k-points): 11 s on 4 vCPUs (Intel Xeon).", "BoltzTraP2, band interpolation and Boltzmann transport (14 atoms, 4 bands, 581 irreducible k-points): 5 s on 4 vCPUs (AMD EPYC).", "Together these used 27 vCPU-minutes."]}}